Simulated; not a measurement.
{"material": "amorphous Hf₅₈La₂₃Si₁₄Al₅ oxide", "nominal_atomic_percent": {"Al": 1.75, "Hf": 20.28, "La": 8.04, "O": 65.03, "Si": 4.9}, "how_its_cells_were_made": "The learned potential PET-MAD-S 1.6 cooled 6 melts of about 102 atoms (starting temperature 4200 to 4500 K) at 91 to 99 K/ps, with its pressure corrected to DFT's, to 45% of their starting temperature, and then to 300 K in a few ps. VASP, in r²SCAN+rVV10 without spin, then relaxed each glass's atoms and volume at 0 K. Springs kept the hot anions from pairing. So fast a quench leaves more disorder than a real glass has, and the composition may really crystallise or unmix.", "cell": "Number 1 of 6. One cell's values scatter about the glass's.", "atoms_in_the_cell": {"Al": 2, "Hf": 20, "La": 8, "O": 65, "Si": 5}, "structure": {"method": "A learned potential's quench, last relaxed in r²SCAN+rVV10 by our DFT code.", "cubic_cell_side_angstrom": 10.872, "positions_angstrom": {"Al": [[8.29, 1.57, 2.24], [2.71, 0.63, 2.16]], "Hf": [[3.26, 10.19, 5.45], [2.61, 3.18, 4.94], [10.58, 10.28, 6.88], [8.68, 5.8, 6.28], [8.06, 9.71, 1.33], [5.81, 7.26, 8.45], [2.41, 8.66, 9.49], [6.99, 6.83, 0.83], [10.32, 7.03, 10.01], [4.49, 6.39, 5.75], [10.8, 4.8, 3.86], [6.72, 4.83, 3.71], [1.16, 7.77, 1.65], [8.0, 4.75, 9.17], [6.0, 3.76, 6.71], [3.78, 5.39, 2.44], [9.0, 2.61, 5.43], [10.85, 0.06, 10.7], [9.88, 8.23, 4.07], [1.01, 5.21, 7.72]], "La": [[0.16, 0.52, 3.64], [7.13, 9.54, 5.46], [7.57, 1.38, 8.96], [1.27, 3.4, 0.52], [1.87, 1.7, 8.27], [4.4, 8.65, 2.38], [5.37, 1.64, 3.31], [4.28, 4.36, 9.7]], "O": [[7.78, 3.28, 2.0], [6.37, 1.45, 6.79], [0.58, 6.22, 0.55], [6.39, 5.84, 9.99], [4.17, 0.34, 1.25], [1.62, 3.47, 6.63], [1.98, 4.61, 3.66], [8.38, 10.24, 7.54], [8.81, 10.37, 10.1], [8.66, 1.36, 3.93], [1.39, 0.22, 5.89], [2.32, 8.97, 7.31], [2.78, 8.57, 0.67], [3.11, 10.6, 9.7], [7.63, 6.07, 2.51], [4.99, 5.45, 7.59], [3.2, 8.13, 5.14], [0.47, 8.83, 10.68], [10.77, 6.66, 3.18], [10.67, 5.42, 5.93], [4.24, 4.26, 5.4], [0.01, 2.82, 4.52], [0.48, 8.22, 5.7], [1.89, 4.12, 9.14], [1.24, 0.74, 1.29], [6.46, 3.5, 8.79], [2.41, 6.28, 6.53], [2.66, 7.04, 2.73], [2.6, 10.32, 3.45], [6.63, 5.46, 5.67], [4.27, 2.61, 7.66], [10.02, 5.33, 8.67], [8.2, 9.04, 3.18], [5.61, 7.9, 6.55], [10.21, 3.97, 1.89], [3.37, 2.16, 10.36], [8.78, 7.98, 0.36], [2.81, 2.1, 3.11], [5.11, 6.36, 3.87], [5.04, 6.49, 1.32], [8.8, 4.57, 4.48], [9.69, 10.03, 5.07], [6.98, 8.72, 9.15], [8.7, 3.1, 10.47], [1.18, 6.99, 8.81], [9.68, 8.32, 8.46], [5.15, 10.16, 4.41], [0.06, 9.21, 2.61], [6.94, 0.53, 1.91], [6.36, 8.75, 1.09], [9.86, 1.35, 6.74], [5.64, 0.78, 9.91], [5.2, 3.9, 2.74], [0.27, 1.86, 9.95], [8.49, 7.53, 5.39], [0.51, 10.55, 8.7], [3.95, 1.51, 5.4], [4.04, 7.55, 9.24], [8.66, 5.44, 0.21], [4.25, 10.7, 7.19], [3.13, 4.59, 0.79], [7.7, 6.33, 7.94], [8.23, 3.79, 7.08], [6.76, 3.01, 4.85], [9.5, 0.58, 1.44]], "Si": [[1.95, 7.83, 6.22], [8.85, 3.99, 0.98], [4.14, 0.72, 10.49], [4.77, 1.29, 6.86], [8.45, 9.27, 8.87]]}}, "density": {"method": "The volume that VASP's r²SCAN+rVV10 gave after the learned potential's quench.", "known_error": "It was 4% from the measured density (root mean square) in 45 oxide glasses and dense films.", "g_per_cm3": 7.64}, "thermal_conductivity": {"method": "Calculated by the harmonic theory of Allen and Feldman, in r²SCAN+rVV10 without spin, by our plane-wave PAW DFT code. That relaxed the cell's atoms again at its volume, to 0.003 eV/Å, and found its force constants by perturbation theory, at 500 eV and Γ. They were interpolated to 4×4×4 wavevectors, with the long-ranged forces of the Born charges. A mode's diffusivity sums its couplings to the others by the heat flux, and we gave that sum's delta function a Gaussian's standard deviation of 1.1 meV, which is four spacings of the lower half of the modes. The modes have Bose–Einstein statistics, and the structure is frozen at every temperature. Anharmonicity, the long free paths of sound waves, any electrons' heat and a film's interfaces are left out.", "known_error": "It usually reads low, and it failed its check on films. For about 55 bulk oxide glasses at room temperature, it gave a median 0.8 of the measured value, and 0.65 to 1.1 for eight in ten. About a quarter of those were measured as diffusivities, which we multiplied by our own heat capacities. For 19 oxide and nitride films the median was 0.8 too, but that range was 0.5 to 1.6, and it predicted the changes between one laboratory's films no better than assuming none. In–Zn and In–Ga–Zn oxides read 0.45 to 0.75, and no oxide of Hf or Zr could be checked. Other temperatures are nearly unchecked, and the cold values can be much lower still, as Si₃N₄'s was at 100 K.", "at_300_k_w_per_m_k": 0.766, "along_x_y_and_z_at_300_k_w_per_m_k": [0.776, 0.747, 0.774], "by_temperature_w_per_m_k": {"100 K": 0.394, "150 K": 0.536, "200 K": 0.64, "250 K": 0.714, "300 K": 0.766, "400 K": 0.83, "500 K": 0.866, "600 K": 0.887}}, "dielectric_response": {"method": "Perturbation theory in r²SCAN+rVV10 by our DFT code, on a shifted 2×2×2 mesh, with the ions' part from the harmonic modes at Γ. One soft mode can dominate that part in a cell.", "known_error": "These weren't themselves checked against measurements. In 356 oxide cells both constants were a median 2% above those of a method in VASP, whose static constant erred by about 25% against measured oxides. That one was 1.6 to 1.8 times too high for five of nine films with much La or Zr, and only 0.4 to 0.6 of the four highest measured constants, those of Nb₂O₅, SrTa₂O₆, LaLuO₃ and a bismuth borate.", "electronic_dielectric_constant": 4.06, "static_dielectric_constant": 20.8, "mean_born_charges_e": {"Al": 2.76, "Hf": 4.93, "La": 4.26, "O": -2.38, "Si": 3.3}}, "run_times": ["r²SCAN+rVV10 relaxation, perturbation theory with a field and Allen–Feldman sums in our DFT code (100 atoms): 837 s on 16 vCPUs (AMD EPYC)."]}